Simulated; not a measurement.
{"formula": "Ca2AuO2Cl", "space_group": "R-3m", "property": "spin–orbit splittings at the band edges", "method": {"name": "r²SCAN with spin–orbit coupling", "program": "dft", "known_error": "In our tests on 11 semiconductors with no atom heavier than tellurium, r²SCAN's split-off energies were typically 5% under the measured ones (in Carrier and Wei, arXiv:cond-mat/0403409), while its gaps are usually too narrow, and its spin splittings have had only one test against measurement (Sakano et al., arXiv:1205.3005)."}, "notes": ["The bands, and so the gap, were made self-consistent with spin–orbit coupling, with no atom moved.", "The crystal has an inversion, which with time reversal keeps every level twofold, so no band's spins are split.", "Coordinates of k are in the reciprocal axes of the conventional cell.", "The remaining notes are on the crystal's structure and ground state.", "In our tests on compounds of Rh, Ir, Pd, Pt or Au with oxygen or a halogen, the gap in r²SCAN was typically 30 to 50% narrower than HSE06's, which may itself be too wide.", "With spin–orbit coupling a gap in r²SCAN is usually too narrow, so it needn't be nearer the real one than the gap without."], "structure": {"cell": {"a": 3.757, "c": 27.787}, "sites": [["Ca", "6c", 0, 0, 0.2404], ["Au", "3a", 0, 0, 0], ["O", "6c", 0, 0, 0.0725], ["Cl", "3b", 0, 0, 0.5]], "relaxed_in": "r²SCAN", "starting_structure": "a calculated one, made by putting other elements into a structure from the Materials Project or the Crystallography Open Database and relaxing it with the learned potential PET-OMat"}, "values": {"r²SCAN_gap_without_the_coupling_eV": 3.33, "r²SCAN_gap_with_the_coupling_eV": 3.06, "valence_top_at": "zone-boundary point k = (0.5, 0, 0.5)", "conduction_bottom_at": "zone-boundary point k = (0.5, 0, 0.5)", "valence_spin_splitting_meV": 0, "valence_spin_splitting_coefficient_α_eV_Å": 0, "conduction_spin_splitting_meV": 0, "conduction_spin_splitting_coefficient_α_eV_Å": 0}, "ground_state": {"method": "r²SCAN", "program": "dft", "energy_above_hull_meV_per_atom": 0, "magnetic_order": "none"}, "notes_on_the_results": {"notes": ["Without the coupling, the valence edge at the zone-boundary point k = (0.5, 0, 0.5) has three levels within 304 meV. With it, the second pair of levels there lies 78 meV lower than the first, and the third 756 meV lower. The closest fit to one threefold level has a split-off energy of 678 meV. That doesn't count as a value, since levels so far apart may be unrelated, and fit by chance.", "Without the coupling, the conduction edge isn't a threefold level that lies clear of the other bands, so it gets no split-off energy."]}, "run_times": {"this_property": ["r²SCAN+SOC single point with band energies (6 atoms, 100 k-points, with a search for the band edges over many further k-points): 6 s on 16 vCPUs (AMD EPYC)."]}}